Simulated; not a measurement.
{"subject": "Segregation of B to the coincidence interface of Cu(111) with Si-terminated 3C-SiC(111)", "series": ["Guests at the coincidence interface of Cu(111) with Si-terminated 3C-SiC(111), in which the guest changes", "B at the interfaces of Cu (fcc), in which the other material or the faces that meet changes"], "method": "Plane-wave PAW r²SCAN, at a cutoff of 450 eV, with no spin–orbit coupling, zero-point energy or entropy. The periodic cell has 163 sites and one guest for every 0.72 nm² of the interface, 9.1 Å from its images. Its size is fixed, and its second interface, whose atoms are held, is 14.4 Å away across the Cu. The learned potential PET-MAD proposed forms at the interface from 68 starts. r²SCAN relaxed 6 of those forms, mostly the likeliest to be lowest. The perfect crystal, in a cell of 108 sites, was searched likewise. The starts had the guest both on sites and in holes, and an atom that it replaces goes to the perfect crystal. A guest beside a vacancy wasn't tried, and a large one may lie lower there. Nor was it tried on the sites of the SiC or inside that, where it may lie lower. Relaxations ran to 0.015 eV/Å, looser than the program's default, on 6 k-points with a Gaussian smearing of 0.25 eV. Each energy is a single point on 34 k-points, at a smearing of 0.15 eV, with a search for lower electronic states, extrapolated to no smearing. In those the program solves a few k-points and interpolates to the rest, which isn't its default, and the search's trials take a coarser mesh. The other cells' meshes are about as dense. The other methods are such single points on r²SCAN's lowest structures, scaled to their own volume of Cu: PBEsol (390 eV, lengths × 0.9964) and RPBE (390 eV, lengths × 1.0269). Neighbours are an element's atoms up to 1.25 times as far as its nearest. A segregation energy is a form's energy less that of the guest's lowest form in the perfect crystal, so a negative one means that the interface binds it. Whether the guest would dissolve or precipitate isn't tested.", "known_errors": "In our tests on 6 cases at interfaces, twice the area moved the lowest segregation energy by 0.04 eV on average (8% of the mean size, and at most 0.11 eV), and the change in the work of separation by 0.07 eV on average (8% of the mean size, and at most 0.18 eV). Harder searches on other potentials found a form over 0.05 eV lower, in the bulk or at the interface, in none of 20 random cases, and on the faces in 4 of 20. None of those tests had a compound wire or SiO2. ", "lab_check": "Too few measurements could be compared to pass or fail our segregation energies at interfaces. Against the only one, a loosely measured enthalpy at Al's interface with Al₂O₃, r²SCAN bound the guest too weakly, by 57% of the measured size.", "clean_interface": {"method": "r²SCAN", "surface_cells_of_wire_and_partner": [13, 9], "angle_between_their_shortest_lattice_vectors_deg": 13.9, "wire_strain_percent": 0, "partner_principal_strains_percent": [-1.4, -1.4], "wire_thickness_A": 14.4, "partner_thickness_A": 10.3, "wire_atoms_in_a_full_layer": 13, "wire_atoms_added_at_the_interface": 0, "wires_outer_layers": [{"atoms": 13, "spacing_from_the_partners_first_layer_A": 2.2}], "pairs_across_the_interface": {"Cu-C": {"shortest_A": 2.81}, "Cu-Si": {"shortest_A": 2.33, "within_2.92_A": {"pairs_per_nm2": 26.4, "mean_A": 2.55}}}, "work_of_separation_J_m2": 3.3, "work_of_parting_one_layer_within_the_wire_J_m2": 2.95, "found_by": "learned potentials' searches over translations and the number of the wire's atoms, with the lowest forms relaxed in r²SCAN. The orientation and termination were chosen, and the interface was kept sharp."}, "in_the_perfect_crystal": [{"form": "interstitial", "r²SCAN": {"nearest_site_of_the_clean_cell_A": 1.79, "guest_to_neighbours_A": {"Cu": [1.94, 1.94, 1.94, 1.94, 1.94, 1.94]}, "guest_Voronoi_volume_A3": 7.3, "largest_move_of_the_host_A": 0.15, "guest_Bader_charge_e": -0.25}}, {"form": "in place of Cu", "r²SCAN": {"site_without_the_guest": {"neighbours": "12 Cu at a mean 2.53 Å", "Voronoi_volume_A3": 11.4}, "guest_to_neighbours_A": {"Cu": [2.45, 2.45, 2.45, 2.46, 2.46, 2.46, 2.47, 2.47, 2.47, 2.47, 2.47, 2.48]}, "guest_Voronoi_volume_A3": 10.6, "largest_move_of_the_host_A": 0.07, "guest_Bader_charge_e": -0.37, "above_the_lowest_eV": 0.14}}], "at_the_interface": [{"form": "interstitial, 0.2 Å from the plane, towards the SiC", "such_places_per_nm2": 4.17, "r²SCAN": {"nearest_site_of_the_clean_cell_A": 1.58, "guest_to_neighbours_A": {"C": [1.62], "Cu": [2.0, 2.04, 2.05], "Si": [2.06, 2.08, 2.11]}, "guest_Voronoi_volume_A3": 8.3, "largest_move_of_the_host_A": 0.38, "guest_Bader_charge_e": -0.11, "segregation_energy_eV": -0.99}}, {"form": "interstitial, 0.2 Å from the plane, towards the SiC", "such_places_per_nm2": 4.17, "r²SCAN": {"nearest_site_of_the_clean_cell_A": 1.6, "guest_to_neighbours_A": {"C": [1.62], "Cu": [2.0, 2.0, 2.12], "Si": [2.04, 2.08, 2.13]}, "guest_Voronoi_volume_A3": 8.3, "largest_move_of_the_host_A": 0.6, "guest_Bader_charge_e": -0.13, "segregation_energy_eV": -0.64}}, {"form": "in place of Cu, 1.2 Å from the plane", "such_places_per_nm2": 1.39, "r²SCAN": {"site_without_the_guest": {"neighbours": "1 Si at a mean 2.33 Å and 9 Cu at a mean 2.52 Å", "Voronoi_volume_A3": 11.9}, "guest_to_neighbours_A": {"Si": [2.16], "Cu": [2.38, 2.39, 2.39, 2.46, 2.47, 2.48, 2.49, 2.5, 2.5]}, "guest_Voronoi_volume_A3": 10.8, "largest_move_of_the_host_A": 0.15, "guest_Bader_charge_e": -0.79, "segregation_energy_eV": -0.61}}, {"form": "in place of Cu, 1.1 Å from the plane", "such_places_per_nm2": 4.17, "r²SCAN": {"site_without_the_guest": {"neighbours": "1 Si at a mean 2.38 Å, 9 Cu at a mean 2.53 Å and 3 C at a mean 3.47 Å", "Voronoi_volume_A3": 12.3}, "guest_off_that_site_A": 0.59, "guest_to_neighbours_A": {"Si": [2.16], "Cu": [2.18, 2.19, 2.29, 2.38, 2.4, 2.61]}, "guest_Voronoi_volume_A3": 10.9, "largest_move_of_the_host_A": 0.31, "guest_Bader_charge_e": -0.77, "segregation_energy_eV": -0.43}}, {"form": "in place of Cu, 1.2 Å from the plane", "such_places_per_nm2": 4.17, "r²SCAN": {"site_without_the_guest": {"neighbours": "1 Si at a mean 2.39 Å, 9 Cu at a mean 2.53 Å and 4 C at a mean 3.61 Å", "Voronoi_volume_A3": 12.3}, "guest_off_that_site_A": 0.56, "guest_to_neighbours_A": {"Si": [2.17], "Cu": [2.22, 2.22, 2.28, 2.38, 2.43, 2.57, 2.67, 2.73]}, "guest_Voronoi_volume_A3": 10.9, "largest_move_of_the_host_A": 0.33, "guest_Bader_charge_e": -0.75, "segregation_energy_eV": -0.41}}, {"form": "interstitial, 2.0 Å from the plane", "such_places_per_nm2": 1.39, "r²SCAN": {"nearest_site_of_the_clean_cell_A": 1.77, "guest_to_neighbours_A": {"Cu": [1.96, 1.97, 1.97, 1.97, 1.97, 1.97]}, "guest_Voronoi_volume_A3": 7.7, "largest_move_of_the_host_A": 0.21, "guest_Bader_charge_e": -0.27, "segregation_energy_eV": -0.19}}], "lowest_form": {"segregation_energy_eV": {"r²SCAN": -0.99, "PBEsol": -1.01, "RPBE": -0.86}, "agreement": "The methods agree on the sign. In r²SCAN, PBEsol and RPBE the interface binds the guest. They span 0.15 eV, or 15% of the largest."}, "cohesion": {"method": "The cell is parted between its two materials by 13 Å of vacuum, with a dipole correction, and relaxed. The change in the work of separation is the guest's energy on the faces less that in its lowest form at the interface (Rice and Wang's measure), so a positive one strengthens it and a negative one embrittles it. This is ideal brittle parting, with no plasticity, and it matters only as far as the guest gathers there. r²SCAN relaxed 4 of the potential's forms on the faces. The two materials stay joined at the cell's second interface.", "lab_check": "This sort missed its lab check, of the sign of a guest's effect on adhesion. With the guest in the lowest form that counted on either face, r²SCAN (in some cases r²SCAN+rVV10) had the right sign in 12 of 13 cases where it lowers a measured adhesion, and in 6 of 11 where it raises one (3 of 11 before we found values on oxides' faces unsound, and stopped counting them). With the guest kept on the wire's face those were 9 of 13 and 9 of 11. Most of the measurements are loose, and a bare face can be far more reactive than a real one.", "doubts": ["Some of these results are doubtful; see the notes after them."], "with_the_guest_on_the_face_of_the_wire": {"form": "added, 0.5 Å beneath the outermost plane of the face of Cu", "r²SCAN": {"guest_to_neighbours_A": {"Cu": [1.9, 2.03, 2.05, 2.07, 2.09]}, "guest_Voronoi_volume_A3": 8.7, "largest_move_of_the_host_A": 1.11, "guest_Bader_charge_e": -0.24, "change_in_work_function_eV": -0.19, "segregation_energy_eV": -0.34}, "change_in_work_of_separation_eV_per_guest": {"r²SCAN": 0.66, "PBEsol": 0.67, "RPBE": 0.67}, "at_this_coverage": {"r²SCAN": {"J_m2": 0.15, "percent_of_the_clean_work": 4.5}}, "agreement": "The methods agree on the sign. In r²SCAN, PBEsol and RPBE it raises the work of this parting, which isn't the easiest. They span 0.01 eV, or 1% of the largest."}, "with_the_guest_on_the_face_of_the_other_material": {"form": "added, 1.0 Å beyond the outermost plane of the face of SiC", "r²SCAN": {"guest_to_neighbours_A": {"C": [1.84], "Si": [1.98, 1.98, 1.98]}, "largest_move_of_the_host_A": 0.22, "guest_Bader_charge_e": -1.25, "change_in_work_function_eV": 0.04, "segregation_energy_eV": -2.3}, "change_in_work_of_separation_eV_per_guest": {"r²SCAN": -1.31, "PBEsol": -1.44, "RPBE": -1.28}, "at_this_coverage": {"r²SCAN": {"J_m2": -0.29, "percent_of_the_clean_work": -8.8}}, "agreement": "The methods agree on the sign. In r²SCAN, PBEsol and RPBE it lowers the work of separation of the interface. They span 0.16 eV, or 11% of the largest."}, "notes_on_the_results": {"doubts": ["In r²SCAN, PBEsol and RPBE, on the faces, the cell without the guest is magnetic, and the guest can change its moments.", "The clean Cu parts more easily within itself, so this isn't where the joint would break, and its own atoms may also gain by staying on the other face."]}}, "structure": {"about": "The lowest form at the interface, relaxed in r²SCAN, in Å, from the guest outwards. The interface is normal to z.", "cell": [[8.849, 2.189, 0.0], [-6.32, 6.568, 0.0], [0.0, 0.0, 24.691]], "atoms": "B 0.00 0.00 0.00; C -0.06 -0.02 1.62; Cu -1.21 -0.79 -1.39; Cu 0.01 1.54 -1.35; Cu 1.41 -0.61 -1.36; Si 1.73 -0.54 0.98; Si -0.49 1.78 0.97; Si -1.39 -1.28 0.94; Cu -2.51 1.48 -1.32; Cu 0.21 -2.90 -1.37; Cu 2.61 1.64 -1.35; C 2.89 0.74 1.59; Cu 0.13 0.08 -3.41; C 2.06 -2.23 1.59; C 0.79 2.93 1.60; C -0.89 -2.94 1.58; C -2.18 2.16 1.59; C -3.03 -0.74 1.59; Si -0.07 -0.02 3.50; Si 2.46 2.44 0.90; Si 0.80 -3.42 0.90; Si -3.44 0.95 0.90; Cu -3.73 -0.68 -1.25; Cu -2.42 -2.91 -1.30; Cu -1.19 3.72 -1.28; Cu 2.70 -2.82 -1.30; Cu -2.38 0.08 -3.39; Cu 3.91 -0.60 -1.31; Cu 1.34 3.74 -1.27; Cu -1.10 -2.14 -3.41; Cu 1.43 -2.08 -3.40; Cu -1.16 2.28 -3.38; Cu 1.37 2.28 -3.39; Cu 2.68 0.13 -3.39; C 1.19 1.20 4.10; C 0.35 -1.72 4.10; C -1.75 0.46 4.10; Si 2.88 0.72 3.49; Si 2.05 -2.22 3.49; Si 0.77 2.91 3.49; Si -0.91 -2.94 3.48; Si -2.18 2.17 3.49; Si 4.56 0.22 0.89; Si -3.02 -0.75 3.49; Si 3.76 -2.70 0.88; Cu -4.95 1.55 -1.15; C 3.30 -0.99 4.10; C -0.92 3.39 4.11; C -2.60 -2.46 4.11; C 5.00 -1.47 1.58; Cu -3.67 2.30 -3.39; C -5.12 1.45 1.59; Cu 3.94 -2.06 -3.38; Cu -1.09 0.85 -5.46; Cu 0.18 -1.35 -5.46; Cu 1.44 0.84 -5.46; Cu -4.90 0.11 -3.38; Cu -2.34 -1.34 -5.46; Cu 5.23 0.10 -3.37; Si 1.18 1.19 6.00; C -3.86 2.65 4.11; Cu 2.71 -1.33 -5.46; Cu 0.17 3.03 -5.46; Si 0.34 -1.73 6.00; Si 4.99 -1.48 3.47; C -4.71 -0.26 4.11; Si -1.77 0.46 6.01; Si -5.13 1.44 3.48; Cu -3.61 0.85 -5.45; Cu -1.09 -3.55 -5.45; Cu 1.44 -3.53 -5.45; Cu -2.36 3.05 -5.44; Cu 3.98 0.85 -5.43; C 1.60 -0.51 6.61; C -0.50 1.68 6.62; C -1.34 -1.24 6.63; Si 3.29 -1.00 6.00; Si -0.93 3.38 6.01; Si -2.61 -2.46 6.01; Si 6.68 -1.95 0.88; Cu -6.17 2.25 -3.39; C 2.44 2.40 6.63; C 0.76 -3.43 6.62; C -3.45 0.94 6.62; Cu 6.45 -2.12 -3.38; Cu -1.05 -0.59 -7.51; Si -3.87 2.65 6.01; Si -4.72 -0.27 6.01; Cu 5.24 -1.34 -5.43; Cu 1.48 -0.59 -7.51; Cu 0.21 1.60 -7.51; Cu 0.21 -2.79 -7.51; Cu -2.32 1.61 -7.51; C 4.55 0.21 6.62; C 3.70 -2.70 6.63; Cu 2.74 1.60 -7.50; C -6.81 1.93 4.11; Cu -6.15 0.84 -5.45; Cu -2.31 -2.79 -7.51; Cu -3.58 -0.59 -7.51; Cu 2.74 -2.77 -7.51; Cu -1.05 3.80 -7.51; Cu 4.01 -0.58 -7.50; Cu 1.47 3.78 -7.52; Si 1.59 -0.52 8.51; Si -0.52 1.68 8.53; Si -1.35 -1.24 8.54; Cu -4.85 1.60 -7.50; C -0.08 -0.02 9.15; Si 2.43 2.39 8.54; Si 0.74 -3.45 8.53; Si -3.47 0.94 8.53; Si -6.82 1.92 6.01; Cu 0.25 0.16 -9.57; C -2.21 2.16 9.10; C 2.86 0.68 9.15; C 6.66 -1.97 6.64; C 1.99 -2.22 9.15; C -3.04 -0.77 9.10; C 0.75 2.88 9.16; Si 4.55 0.21 8.53; C -0.94 -2.95 9.16; Si 3.69 -2.71 8.54; Cu -2.28 0.16 -9.56; Cu -1.01 -2.04 -9.57; Cu 1.51 -2.03 -9.56; Cu -1.02 2.36 -9.57; Cu 2.78 0.17 -9.56; Cu 1.50 2.35 -9.57; Cu -3.55 2.36 -9.56; C 4.96 -1.50 9.16; C -5.16 1.42 9.10; Cu 4.04 -2.01 -9.57; Cu -4.81 0.16 -9.56; Cu 5.32 0.16 -9.57; Si 6.65 -1.98 8.55; Cu -0.87 -0.43 11.02; Cu 1.59 -0.52 10.97; Cu 0.33 1.72 10.97; Cu 0.28 -2.73 10.97; Cu -2.24 1.76 11.05; Cu -2.13 -2.70 10.96; Cu 2.90 1.56 11.02; Cu -3.37 -0.53 11.05; Cu -6.07 2.34 -9.57; Cu 2.74 -2.69 11.02; Cu -0.99 0.93 -11.62; Cu 0.30 -1.29 -11.63; Cu 1.57 3.79 10.96; Cu 4.16 -0.55 10.97; Cu 1.53 0.91 -11.63; Cu 6.57 -2.03 -9.59; Cu -2.21 -1.28 -11.62; Cu 2.82 -1.26 -11.63; Cu 0.26 3.11 -11.65; Cu -4.79 1.59 11.05; Cu -3.51 0.92 -11.61; Cu -0.97 -3.49 -11.65; Cu 1.54 -3.48 -11.62; Cu -2.26 3.14 -11.62; Cu 4.10 0.92 -11.62; Cu 5.33 -2.66 10.96; Cu 5.36 -1.26 -11.65; Cu -6.05 0.89 -11.63"}, "run_times": ["relaxations with the learned potential PET-MAD, which propose the guest's sites, 4 runs (108 to 163 atoms): 152 to 509 s each on 16 vCPUs (AMD EPYC, Intel Xeon).", "r²SCAN relaxation, 14 runs (108 to 164 atoms): 95 to 439 s each on 8 vCPUs (AMD EPYC, Intel Xeon).", "r²SCAN single point, with a search for lower electronic states, in the DFT code, 7 runs (108 to 164 atoms): 354 to 1,382 s each on 16 vCPUs (AMD EPYC, Intel Xeon).", "r²SCAN single point, with a search for lower electronic states, in the DFT code, 3 runs (109 to 163 atoms): 42 to 86 s each on one H200.", "r²SCAN single point, with a search for lower electronic states, in the DFT code, 3 runs (108 to 164 atoms): 37 to 94 s each on one H100.", "PBEsol stresses of the perfect crystal, for its lattice, in the DFT code (1 atoms): 4 s on 16 vCPUs (AMD EPYC).", "PBEsol single point, with a search for lower electronic states, in the DFT code, 2 runs (108 to 109 atoms): 428 to 727 s each on 8 vCPUs (AMD EPYC, Intel Xeon).", "RPBE stresses of the perfect crystal, for its lattice, in the DFT code (1 atoms): 5 s on 16 vCPUs (AMD EPYC).", "RPBE single point, with a search for lower electronic states, in the DFT code, 2 runs (108 to 109 atoms): 426 to 435 s each on 8 vCPUs (AMD EPYC, Intel Xeon).", "PBEsol single point, with a search for lower electronic states, in the DFT code (164 atoms): 361 s on 16 vCPUs (AMD EPYC).", "PBEsol single point, with a search for lower electronic states, in the DFT code, 2 runs (163 atoms): 23 to 76 s each on one H200.", "RPBE single point, with a search for lower electronic states, in the DFT code (164 atoms): 391 s on 16 vCPUs (AMD EPYC).", "RPBE single point, with a search for lower electronic states, in the DFT code, 2 runs (163 atoms): 25 to 63 s each on one H200.", "r²SCAN relaxation (163 atoms): 30 s on one H200.", "r²SCAN relaxation, 9 runs (162 to 164 atoms): 320 to 1,731 s each on 16 vCPUs (AMD EPYC, Intel Xeon).", "PBEsol single point, with a search for lower electronic states, in the DFT code, 2 runs (164 atoms): 69 to 75 s each on one H100.", "RPBE single point, with a search for lower electronic states, in the DFT code, 2 runs (164 atoms): 65 to 68 s each on one H100."]}